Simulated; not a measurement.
{"formula": "BP", "space_group": "F-43m", "property": "the elastic constants, and the bulk, shear and Young's moduli", "method": {"name": "small strains, starting from the crystal as relaxed in PBEsol", "program": "our DFT code", "run_in": "PBEsol", "as_run": ["Our DFT code strained the relaxed crystal, in PBEsol."], "in_general": "The cell is strained slightly along each independent direction, its atoms are relaxed, and the elastic constants are read from the stresses, in the ground state's own method and magnetic order. The moduli are Hill's means for a dense polycrystal at 0 K. They say how a perfect crystal gives at first, and nothing of when it yields or breaks. Our DFT code, VASP or ABINIT gives the forces and stresses, and our own scripts fit the constants to them. Outside our DFT code they also relax the atoms, and they correct VASP's stress for its cutoff."}, "notes": ["Our DFT code strained the relaxed crystal, in PBEsol."], "structure": {"cell": {"a": 4.52}, "sites": [["B", "4a", 0, 0, 0], ["P", "4c", 0.25, 0.25, 0.25]], "relaxed_in": "PBEsol", "starting_structure": "a measured one from the Crystallography Open Database"}, "values": {"bulk_modulus_in_GPa": 169, "shear_modulus_in_GPa": 163, "Young's_modulus_in_GPa": 371}, "notes_on_the_results": {"notes": ["Elastic constants in GPa (atoms relaxed under strains of about 1%): C₁₁ = 346, C₁₂ = 81.1, C₄₄ = 188.", "A polycrystal, by Hill's mean: bulk modulus 169 GPa, shear modulus 163 GPa, Young's modulus 371 GPa, Poisson's ratio 0.14."]}, "run_times": {"this_calculation": ["Our DFT code, PBEsol relaxation in a fixed cell for the elastic constants, 2 runs (2 atoms, 9×9×9 k-mesh, 3 steps): 2 to 3 s each on 4 vCPUs (Intel Xeon)."]}}